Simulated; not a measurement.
{"material": "amorphous Al₂Zr₂O₇ on 3C-SiC", "family": "amorphous insulators on silicon, germanium and other cubic channels", "design": {"channel": "3C-SiC", "host": "Al", "guest": "Zr", "share": 0.5, "nitrogen": 0}, "what": "one periodic stack of amorphous Al₂Zr₂O₇ and 3C-SiC(001), with two interfaces", "formula": "Al16Zr16C60O76Si70", "method": "A stack is periodic, with two abrupt interfaces on 3C-SiC(001), and has no native oxide, interlayer, hydrogen or fixed charge. Both of the channel's faces end in Si. The insulator has just enough extra anions to take the electrons of the faces' cut bonds. The insulator was melted and quenched between the faces by the learned potential PET-MAD, with every mass set to 25 u, under restraints that keep the channel whole, its back bonds free of anions, the anions apart and the film unpolarised. Then r²SCAN relaxed it for up to about eight steps at one k-point, with the channel's inner planes held, and lined up the two sides by the potentials at their atoms. The insulator's edges are medians over 6 cells of the glass alone, which PET-MAD quenched and r²SCAN relaxed. They are from PBE0 with 1/ε∞ of exact exchange, in one snapshot of PET-MAD's zero-point and 300 K vibrations. The channel's edges are HSE06's at r²SCAN's lattice, with the valence edge raised as spin–orbit coupling raises r²SCAN's. The code is our DFT code, but for the channel's lattice and spin–orbit shift and the glass's ε∞, which are VASP's.", "check_against_measurements": {"summary": "This method failed its check, against internal photoemission from one group on 12 channels and photoemission from seven groups on silicon. Between channels, a change in the insulator's conduction edge over the channel's valence edge was 0.68 eV off (root mean square), where 0.5 was allowed and predicting no change gives 0.70. A change of insulator was 0.69 eV off for electrons, against 0.64, and 0.87 for holes, against 0.92. Without silica, both were about twice as far off as predicting no change. Against internal photoemission, the conduction edges of insulators other than silica lay 0.5 eV too low on silicon, on average, and 0.5 eV too high on germanium. Barriers for holes were 0.7 eV too high on average, and Al₂O₃'s and HfO₂'s on silicon 0.9 to 2.3 eV too high. Nine of the alloy channels weren't compared, SiGe among them. The channel's gap, which the barrier for electrons subtracts, is unchecked, as are the density, the permittivity and the bonds.", "properties": {}}, "caveats": ["The potential feels no long-range field, and it sets where the ions near the interface end up, and so the interface's dipole. Melting eight pairs again in r²SCAN moved their mean barriers by up to 0.7 eV, and the standard errors leave that out.", "A stack has a gap if r²SCAN gives it over 0.3 eV at its one k-point. The others are averaged in, and the mean is unsound if they are the majority.", "By our own rule, a cell is partly crystallised if its cations' strongest Bragg peak is over half a perfect crystal's. Glassy ones have 0.15 to 0.4 of it, and some lie between.", "The hybrid's gaps of these glasses can miss those of real films by about 2 eV either way. Silica's is 9.9 eV against a measured 8.9 (Afanas'ev and Stesmans, 2000)."], "this_stack": {"electron_barrier_ev": 1.162, "hole_barrier_ev": 2.954, "r2scan_gap_at_one_k_point_ev": 2.352}, "mean_of_all_stacks": {"electron_barrier_ev": 2.325, "hole_barrier_ev": 1.788, "percent_with_a_gap": 100.0}, "partly_crystallised": false, "strongest_bragg_peak_of_the_cations": 0.304, "mean_atom_of_the_channel_faces": {"bonds_to_insulator_anions": 2.05, "bonds_to_insulator_cations": 0.0, "bonds_along_the_face": 0.0, "share_with_under_four_bonds": 0.0}, "largest_force_left_ev_angstrom": 0.112, "quench_ps": 13.8, "structure_from_learned_potential": {"lattice_angstrom": [[8.708, 4.354, 0.0], [-4.354, 8.708, 0.0], [0.0, 0.0, 31.125]], "sites_fractional": [["Si", 0.9645, 0.0003, 0.425], ["Si", 0.3248, 0.1038, 0.421], ["Si", 0.233, 0.4013, 0.4258], ["Si", 0.5148, 0.5087, 0.414], ["Si", 0.406, 0.8049, 0.417], ["Si", 0.6862, 0.8958, 0.4136], ["Si", 0.6039, 0.2027, 0.4152], ["Si", 0.8802, 0.298, 0.4168], ["Si", 0.7974, 0.6018, 0.4123], ["Si", 0.0999, 0.6951, 0.4293], ["C", 0.2549, 0.2511, 0.3878], ["C", 0.3547, 0.954, 0.384], ["C", 0.4531, 0.6552, 0.3824], ["C", 0.5548, 0.3538, 0.382], ["C", 0.6477, 0.0508, 0.3816], ["C", 0.7447, 0.75, 0.3803], ["C", 0.8452, 0.4485, 0.3816], ["C", 0.9447, 0.1487, 0.3855], ["C", 0.0504, 0.8528, 0.3916], ["C", 0.154, 0.5478, 0.3908], ["Si", 0.1007, 0.1996, 0.3519], ["Si", 0.198, 0.902, 0.3523], ["Si", 0.2981, 0.6003, 0.3507], ["Si", 0.3998, 0.3012, 0.3494], ["Si", 0.4989, 0.0007, 0.3478], ["Si", 0.5986, 0.7006, 0.3467], ["Si", 0.7004, 0.4, 0.3469], ["Si", 0.8002, 0.0993, 0.3484], ["Si", 0.9038, 0.8014, 0.3506], ["Si", 0.0043, 0.4992, 0.3512], ["C", 0.15, 0.05, 0.3147], ["C", 0.45, 0.15, 0.3147], ["C", 0.35, 0.45, 0.3147], ["C", 0.65, 0.55, 0.3147], ["C", 0.55, 0.85, 0.3147], ["C", 0.85, 0.95, 0.3147], ["C", 0.75, 0.25, 0.3147], ["C", 0.05, 0.35, 0.3147], ["C", 0.95, 0.65, 0.3147], ["C", 0.25, 0.75, 0.3147], ["Si", 0.0, 0.0, 0.2798], ["Si", 0.3, 0.1, 0.2798], ["Si", 0.2, 0.4, 0.2798], ["Si", 0.5, 0.5, 0.2798], ["Si", 0.4, 0.8, 0.2798], ["Si", 0.7, 0.9, 0.2798], ["Si", 0.6, 0.2, 0.2798], ["Si", 0.9, 0.3, 0.2798], ["Si", 0.8, 0.6, 0.2798], ["Si", 0.1, 0.7, 0.2798], ["C", 0.25, 0.25, 0.2448], ["C", 0.35, 0.95, 0.2448], ["C", 0.45, 0.65, 0.2448], ["C", 0.55, 0.35, 0.2448], ["C", 0.65, 0.05, 0.2448], ["C", 0.75, 0.75, 0.2448], ["C", 0.85, 0.45, 0.2448], ["C", 0.95, 0.15, 0.2448], ["C", 0.05, 0.85, 0.2448], ["C", 0.15, 0.55, 0.2448], ["Si", 0.1, 0.2, 0.2098], ["Si", 0.2, 0.9, 0.2098], ["Si", 0.3, 0.6, 0.2098], ["Si", 0.4, 0.3, 0.2098], ["Si", 0.5, 1.0, 0.2098], ["Si", 0.6, 0.7, 0.2098], ["Si", 0.7, 0.4, 0.2098], ["Si", 0.8, 0.1, 0.2098], ["Si", 0.9, 0.8, 0.2098], ["Si", 1.0, 0.5, 0.2098], ["C", 0.15, 0.05, 0.1749], ["C", 0.45, 0.15, 0.1749], ["C", 0.35, 0.45, 0.1749], ["C", 0.65, 0.55, 0.1749], ["C", 0.55, 0.85, 0.1749], ["C", 0.85, 0.95, 0.1749], ["C", 0.75, 0.25, 0.1749], ["C", 0.05, 0.35, 0.1749], ["C", 0.95, 0.65, 0.1749], ["C", 0.25, 0.75, 0.1749], ["Si", 0.0, 0.0, 0.1399], ["Si", 0.3, 0.1, 0.1399], ["Si", 0.2, 0.4, 0.1399], ["Si", 0.5, 0.5, 0.1399], ["Si", 0.4, 0.8, 0.1399], ["Si", 0.7, 0.9, 0.1399], ["Si", 0.6, 0.2, 0.1399], ["Si", 0.9, 0.3, 0.1399], ["Si", 0.8, 0.6, 0.1399], ["Si", 0.1, 0.7, 0.1399], ["C", 0.25, 0.25, 0.1049], ["C", 0.35, 0.95, 0.1049], ["C", 0.45, 0.65, 0.1049], ["C", 0.55, 0.35, 0.1049], ["C", 0.65, 0.05, 0.1049], ["C", 0.75, 0.75, 0.1049], ["C", 0.85, 0.45, 0.1049], ["C", 0.95, 0.15, 0.1049], ["C", 0.05, 0.85, 0.1049], ["C", 0.15, 0.55, 0.1049], ["Si", 0.1017, 0.1989, 0.0717], ["Si", 0.197, 0.8968, 0.0684], ["Si", 0.2976, 0.6005, 0.0689], ["Si", 0.3999, 0.3003, 0.0709], ["Si", 0.5016, 0.0007, 0.069], ["Si", 0.6031, 0.7036, 0.0685], ["Si", 0.6983, 0.4029, 0.0716], ["Si", 0.7992, 0.1011, 0.0702], ["Si", 0.9, 0.8005, 0.0666], ["Si", 0.0002, 0.5011, 0.0698], ["C", 0.1521, 0.053, 0.0363], ["C", 0.4488, 0.1531, 0.0357], ["C", 0.3511, 0.4479, 0.0358], ["C", 0.6494, 0.5491, 0.0358], ["C", 0.5571, 0.8544, 0.0306], ["C", 0.8524, 0.9575, 0.0318], ["C", 0.7466, 0.2549, 0.0377], ["C", 0.0532, 0.3472, 0.0376], ["C", 0.9468, 0.6455, 0.0306], ["C", 0.2425, 0.7465, 0.0305], ["Si", 0.0038, 0.0301, 0.9996], ["Si", 0.3018, 0.0953, 0.0011], ["Si", 0.2054, 0.3828, 0.0025], ["Si", 0.4978, 0.5059, 0.0016], ["Si", 0.3989, 0.8008, 0.9995], ["Si", 0.7013, 0.9381, 0.9934], ["Si", 0.5944, 0.219, 0.0028], ["Si", 0.8998, 0.3014, 0.0056], ["Si", 0.797, 0.5729, 0.9978], ["Si", 0.097, 0.6649, 0.9906], ["O", 0.3611, 0.811, 0.789], ["O", 0.2126, 0.8399, 0.6596], ["O", 0.8391, 0.0275, 0.7815], ["Al", 0.4778, 0.4637, 0.6387], ["Zr", 0.4206, 0.7666, 0.6437], ["Zr", 0.1207, 0.5733, 0.6147], ["O", 0.7583, 0.1799, 0.7058], ["O", 0.6034, 0.6311, 0.6442], ["Al", 0.6562, 0.3331, 0.6969], ["Al", 0.9526, 0.3119, 0.5923], ["Zr", 0.1314, 0.0948, 0.517], ["O", 0.412, 0.7972, 0.5796], ["O", 0.0349, 0.7138, 0.9451], ["O", 0.1081, 0.2048, 0.7932], ["O", 0.6546, 0.5644, 0.4421], ["O", 0.3532, 0.9508, 0.9758], ["O", 0.1137, 0.3641, 0.6192], ["O", 0.2745, 0.7667, 0.4469], ["O", 0.9568, 0.0391, 0.8724], ["Zr", 0.4188, 0.0104, 0.5743], ["Zr", 0.66, 0.6437, 0.5139], ["O", 0.7643, 0.2728, 0.7967], ["O", 0.988, 0.359, 0.45], ["Al", 0.9642, 0.4781, 0.7138], ["Al", 0.703, 0.3727, 0.5327], ["Al", 0.7946, 0.0906, 0.5782], ["O", 0.2099, 0.3591, 0.4779], ["O", 0.447, 0.6503, 0.9757], ["O", 0.941, 0.0029, 0.5555], ["O", 0.5993, 0.9768, 0.7607], ["O", 0.7236, 0.6328, 0.9559], ["O", 0.7201, 0.6988, 0.7809], ["Zr", 0.2691, 0.7232, 0.5236], ["Zr", 0.6823, 0.6658, 0.8948], ["Al", 0.4349, 0.396, 0.7473], ["O", 0.117, 0.6408, 0.4824], ["O", 0.0516, 0.2873, 0.543], ["O", 0.5474, 0.3615, 0.9762], ["Zr", 0.3691, 0.3748, 0.5268], ["Al", 0.4321, 0.9075, 0.7483], ["O", 0.2468, 0.926, 0.533], ["O", 0.3347, 0.1775, 0.5356], ["O", 0.6217, 0.0416, 0.5722], ["O", 0.9948, 0.0678, 0.4711], ["O", 0.706, 0.4974, 0.8595], ["O", 0.5533, 0.2606, 0.7429], ["O", 0.323, 0.5772, 0.6366], ["O", 0.2824, 0.2127, 0.6754], ["O", 0.5518, 0.8458, 0.443], ["Zr", 0.8158, 0.4719, 0.8092], ["O", 0.0652, 0.9603, 0.958], ["O", 0.9025, 0.492, 0.6038], ["O", 0.8585, 0.4314, 0.9765], ["O", 0.3058, 0.0143, 0.7245], ["O", 0.6512, 0.3733, 0.6408], ["O", 0.0776, 0.7216, 0.5692], ["Al", 0.7577, 0.873, 0.766], ["O", 0.2618, 0.3648, 0.7546], ["O", 0.9765, 0.3767, 0.8375], ["O", 0.7744, 0.4736, 0.7155], ["O", 0.4528, 0.6415, 0.51], ["Zr", 0.1764, 0.1835, 0.7312], ["O", 0.2383, 0.0859, 0.6079], ["O", 0.6406, 0.5153, 0.5665], ["Al", 0.2589, 0.2604, 0.6214], ["O", 0.8939, 0.1685, 0.625], ["O", 0.6394, 0.0855, 0.9747], ["O", 0.2366, 0.0611, 0.4607], ["Zr", 0.9935, 0.8274, 0.6798], ["O", 0.4871, 0.7791, 0.7094], ["O", 0.2189, 0.5206, 0.5504], ["O", 0.2527, 0.2405, 0.9763], ["O", 0.4956, 0.4597, 0.6971], ["O", 0.8393, 0.7579, 0.869], ["Al", 0.929, 0.8288, 0.5697], ["O", 0.4008, 0.3497, 0.5997], ["O", 0.7403, 0.2486, 0.4424], ["O", 0.8151, 0.8091, 0.7149], ["O", 0.5106, 0.5371, 0.7743], ["O", 0.927, 0.6499, 0.4399], ["O", 0.5545, 0.359, 0.5045], ["O", 0.9412, 0.1703, 0.9772], ["Al", 0.9169, 0.1668, 0.6801], ["O", 0.9048, 0.8331, 0.6264], ["O", 0.471, 0.1565, 0.4426], ["O", 0.1617, 0.5157, 0.9744], ["Al", 0.2797, 0.0193, 0.6632], ["O", 0.8172, 0.9325, 0.442], ["Zr", 0.6317, 0.6382, 0.7241], ["Zr", 0.3989, 0.6465, 0.8212], ["Al", 0.6904, 0.1431, 0.7598], ["O", 0.7994, 0.2601, 0.5598], ["O", 0.0277, 0.6083, 0.6779], ["Al", 0.1292, 0.4112, 0.8003], ["O", 0.7811, 0.7672, 0.5426], ["O", 0.8183, 0.4904, 0.5078], ["O", 0.0021, 0.5043, 0.7679], ["O", 0.3844, 0.4646, 0.4422], ["O", 0.4966, 0.7076, 0.8726], ["O", 0.2454, 0.5193, 0.8264], ["O", 0.0355, 0.0376, 0.6962], ["Al", 0.7278, 0.5218, 0.616], ["Zr", 0.9346, 0.1616, 0.8255], ["O", 0.7615, 0.8836, 0.9472], ["Zr", 0.9388, 0.8737, 0.9141], ["Zr", 0.0282, 0.4593, 0.5042], ["O", 0.0126, 0.3051, 0.7031], ["O", 0.4457, 0.9753, 0.6421]]}, "structure_after_r2scan": {"lattice_angstrom": [[8.708, 4.354, 0.0], [-4.354, 8.708, 0.0], [0.0, 0.0, 31.125]], "sites_fractional": [["Si", 0.9642, 0.9976, 0.4245], ["Si", 0.3259, 0.0998, 0.4213], ["Si", 0.227, 0.3943, 0.426], ["Si", 0.5113, 0.506, 0.4144], ["Si", 0.4056, 0.8025, 0.4177], ["Si", 0.6858, 0.8954, 0.4142], ["Si", 0.6061, 0.2022, 0.4155], ["Si", 0.8842, 0.2973, 0.4161], ["Si", 0.7969, 0.6014, 0.4129], ["Si", 0.0982, 0.688, 0.4293], ["C", 0.2543, 0.2469, 0.388], ["C", 0.3546, 0.9509, 0.3844], ["C", 0.4531, 0.6537, 0.3829], ["C", 0.5553, 0.3528, 0.3825], ["C", 0.6482, 0.0502, 0.3819], ["C", 0.7441, 0.7493, 0.381], ["C", 0.8454, 0.4487, 0.3821], ["C", 0.9453, 0.1467, 0.3853], ["C", 0.0504, 0.8503, 0.3921], ["C", 0.1533, 0.5448, 0.3906], ["Si", 0.1008, 0.1983, 0.3516], ["Si", 0.1979, 0.9008, 0.3524], ["Si", 0.298, 0.5994, 0.351], ["Si", 0.3998, 0.3004, 0.3498], ["Si", 0.4989, 0.0002, 0.3481], ["Si", 0.5983, 0.7003, 0.347], ["Si", 0.7004, 0.4002, 0.3471], ["Si", 0.7999, 0.0988, 0.3485], ["Si", 0.9028, 0.8008, 0.3508], ["Si", 0.004, 0.4991, 0.3511], ["C", 0.15, 0.05, 0.3147], ["C", 0.45, 0.15, 0.3147], ["C", 0.35, 0.45, 0.3147], ["C", 0.65, 0.55, 0.3147], ["C", 0.55, 0.85, 0.3147], ["C", 0.85, 0.95, 0.3147], ["C", 0.75, 0.25, 0.3147], ["C", 0.05, 0.35, 0.3147], ["C", 0.95, 0.65, 0.3147], ["C", 0.25, 0.75, 0.3147], ["Si", 0.0, 0.0, 0.2798], ["Si", 0.3, 0.1, 0.2798], ["Si", 0.2, 0.4, 0.2798], ["Si", 0.5, 0.5, 0.2798], ["Si", 0.4, 0.8, 0.2798], ["Si", 0.7, 0.9, 0.2798], ["Si", 0.6, 0.2, 0.2798], ["Si", 0.9, 0.3, 0.2798], ["Si", 0.8, 0.6, 0.2798], ["Si", 0.1, 0.7, 0.2798], ["C", 0.25, 0.25, 0.2448], ["C", 0.35, 0.95, 0.2448], ["C", 0.45, 0.65, 0.2448], ["C", 0.55, 0.35, 0.2448], ["C", 0.65, 0.05, 0.2448], ["C", 0.75, 0.75, 0.2448], ["C", 0.85, 0.45, 0.2448], ["C", 0.95, 0.15, 0.2448], ["C", 0.05, 0.85, 0.2448], ["C", 0.15, 0.55, 0.2448], ["Si", 0.1, 0.2, 0.2098], ["Si", 0.2, 0.9, 0.2098], ["Si", 0.3, 0.6, 0.2098], ["Si", 0.4, 0.3, 0.2098], ["Si", 0.5, 1.0, 0.2098], ["Si", 0.6, 0.7, 0.2098], ["Si", 0.7, 0.4, 0.2098], ["Si", 0.8, 0.1, 0.2098], ["Si", 0.9, 0.8, 0.2098], ["Si", 1.0, 0.5, 0.2098], ["C", 0.15, 0.05, 0.1749], ["C", 0.45, 0.15, 0.1749], ["C", 0.35, 0.45, 0.1749], ["C", 0.65, 0.55, 0.1749], ["C", 0.55, 0.85, 0.1749], ["C", 0.85, 0.95, 0.1749], ["C", 0.75, 0.25, 0.1749], ["C", 0.05, 0.35, 0.1749], ["C", 0.95, 0.65, 0.1749], ["C", 0.25, 0.75, 0.1749], ["Si", 0.0, 0.0, 0.1399], ["Si", 0.3, 0.1, 0.1399], ["Si", 0.2, 0.4, 0.1399], ["Si", 0.5, 0.5, 0.1399], ["Si", 0.4, 0.8, 0.1399], ["Si", 0.7, 0.9, 0.1399], ["Si", 0.6, 0.2, 0.1399], ["Si", 0.9, 0.3, 0.1399], ["Si", 0.8, 0.6, 0.1399], ["Si", 0.1, 0.7, 0.1399], ["C", 0.25, 0.25, 0.1049], ["C", 0.35, 0.95, 0.1049], ["C", 0.45, 0.65, 0.1049], ["C", 0.55, 0.35, 0.1049], ["C", 0.65, 0.05, 0.1049], ["C", 0.75, 0.75, 0.1049], ["C", 0.85, 0.45, 0.1049], ["C", 0.95, 0.15, 0.1049], ["C", 0.05, 0.85, 0.1049], ["C", 0.15, 0.55, 0.1049], ["Si", 0.1015, 0.1983, 0.0717], ["Si", 0.197, 0.8965, 0.0685], ["Si", 0.2977, 0.6, 0.069], ["Si", 0.4, 0.3, 0.0712], ["Si", 0.5015, 0.0006, 0.0693], ["Si", 0.603, 0.7032, 0.0687], ["Si", 0.6986, 0.4027, 0.0716], ["Si", 0.7992, 0.1013, 0.0705], ["Si", 0.8998, 0.8004, 0.067], ["Si", 0.0002, 0.5005, 0.0698], ["C", 0.1511, 0.0519, 0.0363], ["C", 0.4486, 0.1529, 0.0362], ["C", 0.3514, 0.4471, 0.0363], ["C", 0.6497, 0.5493, 0.0358], ["C", 0.5565, 0.8541, 0.0314], ["C", 0.8513, 0.9572, 0.0328], ["C", 0.7469, 0.2546, 0.038], ["C", 0.0532, 0.3464, 0.038], ["C", 0.947, 0.6458, 0.0308], ["C", 0.2425, 0.7457, 0.0308], ["Si", 0.0014, 0.0276, 0.0003], ["Si", 0.3017, 0.095, 0.002], ["Si", 0.2059, 0.3815, 0.0034], ["Si", 0.4977, 0.5048, 0.0024], ["Si", 0.3992, 0.8003, 0.0003], ["Si", 0.6995, 0.938, 0.9952], ["Si", 0.5944, 0.2185, 0.0035], ["Si", 0.9004, 0.3001, 0.0061], ["Si", 0.798, 0.5724, 0.9983], ["Si", 0.0986, 0.6626, 0.9917], ["O", 0.3593, 0.782, 0.7899], ["O", 0.2131, 0.8141, 0.6621], ["O", 0.8383, 0.9969, 0.7824], ["Al", 0.4765, 0.4382, 0.6402], ["Zr", 0.4192, 0.7396, 0.6444], ["Zr", 0.121, 0.5451, 0.6149], ["O", 0.7581, 0.15, 0.7063], ["O", 0.6003, 0.6003, 0.6439], ["Al", 0.6545, 0.302, 0.6973], ["Al", 0.9522, 0.2852, 0.592], ["Zr", 0.1345, 0.0755, 0.5168], ["O", 0.4058, 0.7723, 0.5813], ["O", 0.0376, 0.7054, 0.9451], ["O", 0.1049, 0.1779, 0.7931], ["O", 0.6539, 0.5602, 0.4429], ["O", 0.3525, 0.9502, 0.9769], ["O", 0.114, 0.3356, 0.6193], ["O", 0.2763, 0.7607, 0.4488], ["O", 0.9594, 0.0175, 0.8731], ["Zr", 0.4191, 0.9848, 0.5756], ["Zr", 0.665, 0.6196, 0.5138], ["O", 0.7572, 0.2409, 0.7975], ["O", 0.0053, 0.3547, 0.4465], ["Al", 0.9625, 0.4501, 0.7135], ["Al", 0.7082, 0.3457, 0.53], ["Al", 0.7943, 0.0638, 0.578], ["O", 0.2164, 0.3433, 0.4793], ["O", 0.4485, 0.6501, 0.9767], ["O", 0.9415, 0.9771, 0.5561], ["O", 0.5984, 0.9467, 0.7617], ["O", 0.7289, 0.6305, 0.9551], ["O", 0.7139, 0.6681, 0.7818], ["Zr", 0.2726, 0.7041, 0.5226], ["Zr", 0.6801, 0.6399, 0.8942], ["Al", 0.4331, 0.3648, 0.7477], ["O", 0.1192, 0.6241, 0.4823], ["O", 0.0511, 0.2664, 0.5427], ["O", 0.5474, 0.3607, 0.977], ["Zr", 0.3716, 0.3521, 0.5278], ["Al", 0.4311, 0.8779, 0.7492], ["O", 0.2471, 0.9046, 0.5336], ["O", 0.3353, 0.1569, 0.5387], ["O", 0.6217, 0.0132, 0.5736], ["O", 0.9995, 0.0622, 0.4709], ["O", 0.7106, 0.4709, 0.8595], ["O", 0.5515, 0.2294, 0.7428], ["O", 0.32, 0.5507, 0.6392], ["O", 0.2841, 0.1863, 0.6766], ["O", 0.551, 0.8459, 0.4434], ["Zr", 0.8105, 0.4403, 0.8079], ["O", 0.0564, 0.9521, 0.9588], ["O", 0.9016, 0.4632, 0.6055], ["O", 0.8589, 0.4302, 0.9773], ["O", 0.3058, 0.9872, 0.726], ["O", 0.6503, 0.3447, 0.6416], ["O", 0.0767, 0.6948, 0.5707], ["Al", 0.7569, 0.842, 0.7673], ["O", 0.2599, 0.336, 0.7553], ["O", 0.9705, 0.3483, 0.837], ["O", 0.7724, 0.4428, 0.7171], ["O", 0.46, 0.6291, 0.5118], ["Zr", 0.1741, 0.1554, 0.7319], ["O", 0.2399, 0.0584, 0.6099], ["O", 0.6447, 0.4854, 0.5654], ["Al", 0.2599, 0.2333, 0.6224], ["O", 0.8932, 0.1422, 0.6249], ["O", 0.6383, 0.0846, 0.9758], ["O", 0.2444, 0.0523, 0.4622], ["Zr", 0.9946, 0.7989, 0.6809], ["O", 0.4862, 0.7493, 0.7106], ["O", 0.2229, 0.4997, 0.5507], ["O", 0.2531, 0.2396, 0.9772], ["O", 0.4954, 0.4311, 0.6982], ["O", 0.8269, 0.7468, 0.8697], ["Al", 0.9308, 0.804, 0.5712], ["O", 0.4005, 0.3256, 0.6015], ["O", 0.7448, 0.248, 0.4427], ["O", 0.8168, 0.7771, 0.7167], ["O", 0.5084, 0.5051, 0.7753], ["O", 0.925, 0.6499, 0.4416], ["O", 0.555, 0.3405, 0.504], ["O", 0.9421, 0.1689, 0.9779], ["Al", 0.9161, 0.1379, 0.6801], ["O", 0.9037, 0.8092, 0.628], ["O", 0.4723, 0.1552, 0.4423], ["O", 0.1638, 0.5141, 0.9754], ["Al", 0.2816, 0.9927, 0.6647], ["O", 0.8169, 0.9331, 0.4427], ["Zr", 0.6289, 0.6075, 0.7248], ["Zr", 0.3935, 0.6152, 0.8217], ["Al", 0.689, 0.1121, 0.7599], ["O", 0.7982, 0.2332, 0.5596], ["O", 0.0285, 0.5802, 0.6783], ["Al", 0.1238, 0.3818, 0.8005], ["O", 0.7838, 0.7399, 0.5446], ["O", 0.8264, 0.4638, 0.5074], ["O", 0.9988, 0.4752, 0.7678], ["O", 0.3793, 0.4626, 0.4422], ["O", 0.4913, 0.6744, 0.8727], ["O", 0.2392, 0.489, 0.827], ["O", 0.0341, 0.0101, 0.6975], ["Al", 0.7256, 0.4905, 0.6154], ["Zr", 0.9315, 0.1342, 0.826], ["O", 0.7596, 0.8813, 0.9497], ["Zr", 0.9323, 0.858, 0.9164], ["Zr", 0.036, 0.4404, 0.5044], ["O", 0.0109, 0.277, 0.7029], ["O", 0.4468, 0.9471, 0.6436]]}, "definitions": "The barrier for holes is the channel's valence edge less the insulator's, and that for electrons is the insulator's conduction edge less the channel's. By our own rule, the glass's valence edge passes over one filled level for every 20 anions, which in oxides usually puts it 0.2 to 0.7 eV under the highest, and with nitrogen can put it further. Its conduction edge passes over up to as many empty levels that are spread over fewer than ten atoms.", "run_times": ["r²SCAN and HSE06 on the channel's crystal in our DFT code (8 atoms): 9 s on 16 vCPUs (AMD EPYC).", "melt, quench and vibrations of the glass with PET-MAD, 6 runs (110 atoms): 1,083 to 4,447 s each on 4 vCPUs (AMD EPYC, Intel Xeon).", "r²SCAN relaxation of the glass in our DFT code, 6 runs (110 atoms): 102 to 348 s each on 16 vCPUs (AMD EPYC, Intel Xeon).", "levels of the glass in our DFT code, once with HSE06 and twice with dielectric-dependent PBE0, 6 runs (110 atoms): 188 to 1,112 s each on 16 vCPUs (AMD EPYC, Intel Xeon).", "melt and quench of the insulator on the channel with PET-MAD, 10 runs (238 atoms): 722 to 1,669 s each on 16 vCPUs (AMD EPYC, Intel Xeon).", "r²SCAN relaxation of the stack in our DFT code, 10 runs (238 atoms): 78 to 240 s each on 16 vCPUs (AMD EPYC, Intel Xeon)."]}